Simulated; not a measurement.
{"formula": "Sr2NiPt3Ge4", "space_group": "P-4m2", "property": "optical response and colour of a metal", "method": {"name": "r²SCAN", "program": "dft", "known_error": "In our tests on 21 metals, its reflectance near 633 nm missed the measured one by 4 percentage points in the median, but by 19 to 28 in copper, TiN and AuAl₂, and in an earlier test by 38 in VN."}, "notes": ["The spectrum is that of independent particles, without local fields or spin–orbit coupling. The free electrons' damping isn't calculated, but taken as 0.1 eV. The transitions between bands are smeared by 0.1 eV, and their lifetimes, which would smooth peaks and dips, are left out.", "A reflectance is a flat surface's at normal incidence, and the colour is that of its mirror reflection in daylight. They and ε are means over polarisations. The film is free-standing and has that mean ε, and the sunlight is AM1.5G. The sphere is far smaller than the wavelength, and a value for a range is a mean over photon energy.", "The lowest plasmon is taken as the first energy at which ε₁ rises through zero with an ε₂ under 2, or under 5 if that zero is sharp. The strongest peak of energy loss can lie far higher. Over 8 eV ε₁ often grazes zero, so the plasmon can be many eV wide, and another zero could have counted. Its energy hasn't been tested against measurement."], "structure": {"cell": {"a": 4.37, "c": 10.062}, "sites": [["Sr", "2g", 0, 0.5, 0.2494], ["Ni", "1a", 0, 0, 0], ["Pt", "1b", 0.5, 0.5, 0], ["Pt", "2g", 0, 0.5, 0.6262], ["Ge", "1c", 0.5, 0.5, 0.5], ["Ge", "1d", 0, 0, 0.5], ["Ge", "2g", 0, 0.5, 0.8812]], "relaxed_in": "r²SCAN", "starting_structure": "a calculated one from the Alexandria database"}, "values": {"unscreened_plasma_energy_of_free_electrons_eV": 4.6, "least_unscreened_plasma_energy_over_polarisations_eV": 2.84, "polarisation_of_plasmon_and_onset": "across c", "lowest_plasmon_eV": 13.45, "interband_onset_eV": null, "reflectance_percent": {"450 nm": 49, "550 nm": 56, "633 nm": 64, "650 nm": 66}, "permittivity_at_633_nm": {"ε1": -9.1, "ε2": 12}, "interband_ε2": {"0.5 eV": 53, "0.75 eV": 53, "1 eV": 39, "1.25 eV": 24, "1.5 eV": 23, "2 eV": 11, "3 eV": 6.5, "5 eV": 5.9}, "plasmonic_quality_−ε1/ε2_at_633_nm": 0.74, "colour_CIELAB": {"L*": 80, "a*": 4, "b*": 8, "C*": 9}, "sunlight_absorbed_by_an_opaque_piece_percent": 36, "daylight_through_a_10_nm_film_percent": 38, "width_of_hyperbolic_range_eV": 0.0, "absorption_of_a_small_sphere_in_water_um2_per_um3": {"400 to 700 nm": 29, "700 to 1350 nm": 4.9}, "mean_interband_ε2_from_800_to_2500_nm": 38}, "ground_state": {"method": "r²SCAN", "program": "dft", "energy_above_hull_meV_per_atom": 22, "magnetic_order": "none"}, "notes_on_the_results": {"notes": ["The free electrons' plasma energy is 4.60 eV (5.3 across c and 2.8 along c). The plasmon is given for light polarised across c, where the crystal conducts best. That polarisation's ε₁ first rises through zero at 3.66 eV, but with an ε₂ of 5.6 that is too damped to count as a plasmon. The lowest zero that is sharp, or has little loss, is the plasmon at 13.45 eV.", "Up to 8 eV, the mean ε₂ of the transitions between bands has a local peak of 7.8 at 5.8 eV. For light polarised across c, the ε₂ of the transitions between bands is already over 1 at 0.3 eV, the lowest energy that is looked at, so no onset is given. A clear window, in which it stays under 1 just above the plasmon, is looked for only where the plasmon lies under 5 eV.", "At 633 nm, depending on the polarisation, it reflects 63% across c and 67% along c, a contrast of 4 points.", "Between 0.5 and 5 eV, a small sphere of it in water absorbs with its most prominent peak at 3.13 eV, where its cross-section for each volume is 51 μm² per μm³ and ε is −1.3 + 4.5i for the polarisation that absorbs most. The sphere's plasmon needs ε₁ near −3.5 and a small ε₂.", "From 5.80 eV to 6.55 eV, ε₁ is negative for one polarisation and positive for another, and that is the widest of several such stretches. But to count as hyperbolic it has to be larger in size than ε₂ in both, and no such range is 0.05 eV wide. Within that stretch it comes nearest at 6.01 eV, where ε is 1.1 + 7.7i across c and −1.0 + 7.5i along c."]}, "run_times": {"this_property": ["r²SCAN single point with independent-particle optics (10 atoms, 294 k-points, 147-point k-mesh for the optics, 164 bands, k·p interpolation between the k-points): 2.4 min on 4 vCPUs (AMD EPYC)."]}}